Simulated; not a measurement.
{"formula": "C13H11IN2O4S", "space_group": "P-1", "property": "relaxed structure and formation energy", "method": {"name": "r²SCAN+rVV10", "program": "dft", "known_error": "On molecular and organic crystals with hydrogen in our tests, none with a Hubbard U, it put 14 formation energies 0.1 eV per atom below their measured enthalpies, and made volumes 5% too small, on average. Its competing phases and elements may have used any of our builds. Put on one zero, their energies agreed within 0.13 meV per atom in nine of ten, but about one magnetic run in fifty ended in another state."}, "notes": ["The values with spin–orbit coupling rest on a further run, with no atom moved. All the others leave it out.", "The hull is built from a list of measured and predicted phases of these elements, in the same method. Most of those were relaxed by a learned potential and then loosely by DFT, which in a few left the potential's cell as it was.", "The formation energy leaves out zero-point energy, which matters with so much hydrogen, and in our tests those of compounds rich in N–H bonds lay 0.06 to 0.19 eV per atom below their measured enthalpies.", "The cohesive energy is relative to free atoms, and not to free molecules.", "An organic compound can lie far above the hull and still keep, since its bonds change only over high barriers.", "The groups are judged by their atoms' distances, and leave out bonds to metals.", "A label such as C1 counts that element's sites, in the structure's order.", "The formation energy is relative to graphite, H₂ molecules, O₂ molecules, N₂ molecules, orthorhombic S₈ and solid I₂.", "Our list of phases has no other structure of this formula, so none was compared.", "In a crystal of molecules, the gap in r²SCAN+rVV10 was typically 35 to 45% narrower than by G₀W₀ in our tests."], "structure": {"cell": {"a": 5.277, "b": 10.719, "c": 12.513, "alpha": 94.94, "beta": 93.82, "gamma": 100.03}, "sites": [["C", "2i", 0.0131, 0.1503, 0.0785], ["C", "2i", 0.0882, 0.9736, 0.7719], ["C", "2i", 0.1508, 0.9415, 0.8739], ["C", "2i", 0.1464, 0.0902, 0.2812], ["C", "2i", 0.2477, 0.2169, 0.1332], ["C", "2i", 0.2466, 0.6676, 0.2816], ["C", "2i", 0.2643, 0.0739, 0.7225], ["C", "2i", 0.3096, 0.1827, 0.2358], ["C", "2i", 0.3344, 0.5845, 0.2074], ["C", "2i", 0.3533, 0.6833, 0.3877], ["C", "2i", 0.3689, 0.4657, 0.6525], ["C", "2i", 0.4547, 0.3816, 0.5785], ["C", "2i", 0.4748, 0.4817, 0.7587], ["H", "2i", 0.1001, 0.7199, 0.2552], ["H", "2i", 0.2077, 0.0748, 0.6372], ["H", "2i", 0.205, 0.0663, 0.3607], ["H", "2i", 0.2614, 0.1683, 0.7626], ["H", "2i", 0.2201, 0.5181, 0.6284], ["H", "2i", 0.2526, 0.5717, 0.1245], ["H", "2i", 0.3293, 0.9876, 0.9191], ["H", "2i", 0.3365, 0.3352, 0.0155], ["H", "2i", 0.3723, 0.3675, 0.4959], ["H", "2i", 0.4642, 0.0597, 0.7319], ["H", "2i", 0.4894, 0.2288, 0.2799], ["O", "2i", 0.0744, 0.248, 0.9223], ["O", "2i", 0.1799, 0.6471, 0.7913], ["O", "2i", 0.2547, 0.5126, 0.938], ["O", "2i", 0.2942, 0.8711, 0.0649], ["N", "2i", 0.0749, 0.8229, 0.0272], ["N", "2i", 0.4041, 0.313, 0.0886], ["S", "2i", 0.3493, 0.583, 0.8518], ["I", "2i", 0.2261, 0.8081, 0.5023]], "relaxed_in": "r²SCAN+rVV10", "before_relaxation": {"source": "a measured one from the Crystallography Open Database", "space_group": "P-1", "cell": {"a": 5.433, "b": 10.934, "c": 12.571, "alpha": 95.57, "beta": 93.08, "gamma": 101.42}, "sites": [["C", "2i", 0.011, 0.1525, 0.0818], ["C", "2i", 0.0801, 0.9736, 0.772], ["C", "2i", 0.1461, 0.9403, 0.8714], ["C", "2i", 0.1494, 0.091, 0.2792], ["C", "2i", 0.2417, 0.2196, 0.1337], ["C", "2i", 0.2492, 0.6611, 0.2824], ["C", "2i", 0.2501, 0.0743, 0.7222], ["C", "2i", 0.3074, 0.1849, 0.234], ["C", "2i", 0.3324, 0.5801, 0.208], ["C", "2i", 0.3535, 0.6787, 0.3876], ["C", "2i", 0.3762, 0.4642, 0.6541], ["C", "2i", 0.461, 0.3821, 0.5796], ["C", "2i", 0.4802, 0.4824, 0.7587], ["H", "2i", 0.1219, 0.7043, 0.262], ["H", "2i", 0.1952, 0.0709, 0.6462], ["H", "2i", 0.1996, 0.0701, 0.3476], ["H", "2i", 0.2429, 0.1566, 0.759], ["H", "2i", 0.2486, 0.5072, 0.6333], ["H", "2i", 0.2639, 0.567, 0.1357], ["H", "2i", 0.3019, 0.9816, 0.9084], ["H", "2i", 0.3581, 0.3229, 0.0201], ["H", "2i", 0.392, 0.3682, 0.5073], ["H", "2i", 0.4233, 0.0612, 0.7289], ["H", "2i", 0.4624, 0.2262, 0.2717], ["O", "2i", 0.0623, 0.2478, 0.9244], ["O", "2i", 0.2, 0.6451, 0.7955], ["O", "2i", 0.2644, 0.5114, 0.9374], ["O", "2i", 0.2976, 0.8682, 0.0565], ["N", "2i", 0.0808, 0.8208, 0.0231], ["N", "2i", 0.3961, 0.3163, 0.088], ["S", "2i", 0.3617, 0.5821, 0.8535], ["I", "2i", 0.2268, 0.8002, 0.5025]]}}, "values": {"formation_energy_eV_per_atom": -0.123, "energy_above_hull_meV_per_atom": 372, "cohesive_energy_eV_per_atom": 4.86, "band_gap_eV": 2.2, "gap_is_direct": false, "least_direct_gap_eV": 2.21, "density_g_per_cm3": 2.01, "volume_Å3_per_atom": 10.81, "magnetic_order": "none", "formation_energy_with_spin_orbit_eV_per_atom": -0.123, "band_gap_with_spin_orbit_eV": 2.19, "least_direct_gap_with_spin_orbit_eV": 2.21, "covalent_groups_of_non_metals_per_formula_unit": {"C13H11IN2O4S": 1}, "dimensions_of_bonding": 0, "is_polar": false, "nearest_neighbours_Å": {"H–N": 1.02, "C–H": 1.08, "O–N": 1.23, "C–C": 1.38, "O–S": 1.43, "C–I": 2.1}, "neighbours": {"C1 and C5": "2 C at 1.39 to 1.42 Å and 1 N at 1.39 to 1.44 Å", "C2": "3 C (1 at 1.38, 1 at 1.40 and 1 at 1.50 Å)", "C3, C4, C6, C8, C9, C11 and C12": "1 H at 1.08 to 1.09 Å and 2 C at 1.38 to 1.40 Å (C–C–C 119 to 122°)", "C7": "3 H at 1.09 Å and 1 C at 1.50 Å", "C10": "2 C at 1.39 Å (122° apart) and 1 I at 2.10 Å", "C13": "2 C at 1.39 Å (122° apart) and 1 S at 1.77 Å", "H1, H2, H3, H4, H5, H6, H7, H9, H10 and H11": "1 C at 1.08 to 1.09 Å", "H8": "1 N at 1.02 Å, facing 1 O at 1.81 Å (N–H···O 129°)", "O1 and O4": "1 N at 1.23 to 1.24 Å", "O2 and O3": "1 S at 1.43 to 1.44 Å", "N1": "2 O at 1.23 and 1.24 Å (122° apart) and 1 C at 1.44 Å", "N2": "1 H at 1.02 Å, 1 C at 1.39 Å and 1 S at 1.65 Å (C–N–S 128°)", "S": "2 O at 1.43 and 1.44 Å (120° apart), 1 N at 1.65 Å and 1 C at 1.77 Å", "I": "1 C at 2.10 Å"}, "lowest_mixture_of_other_formulas": [{"formula": "C", "share_of_atoms": 0.375}, {"formula": "NH4HCO3", "space_group": "Pccn", "share_of_atoms": 0.312, "formation_energy_eV_per_atom": -0.965, "structure_is_from": "the Materials Project"}, {"formula": "NH4I", "space_group": "P4/nmm", "share_of_atoms": 0.188, "formation_energy_eV_per_atom": -0.499, "structure_is_from": "the Materials Project"}, {"formula": "H2O", "space_group": "R-3", "share_of_atoms": 0.094, "formation_energy_eV_per_atom": -1.067, "structure_is_from": "the Materials Project"}, {"formula": "S", "share_of_atoms": 0.031}], "energy_above_that_mixture_meV_per_atom": 372}, "measured": ["Measured at 150 K: a = 5.433 Å, b = 10.934 Å, c = 12.571 Å, α = 95.57°, β = 93.08° and γ = 101.42° (Kelly et al., Acta Crystallographica B, 2002; COD 2103231). The relaxed volume is 4.8% smaller. In the measured cell, the relaxed fractional coordinates put every atom but H within 0.13 Å of its measured place, and every H within 0.25 Å. A measured place of H is often rough, above all where it was found with X-rays, which hardly see H and put it too near the atom that it is bonded to."], "notes_on_the_results": {"notes": ["DFT reaches this structure both by itself and after a learned potential has taken the relaxation's first steps. No distortion of lower symmetry was looked for, except any that an order of spins or orbitals brings, so the crystal may be unstable against one.", "The strongest bonds, judged by their lengths, form separate C₁₃H₁₁O₄N₂SI groups, and the shortest contact between those is H–O at 2.26 Å. Between atoms other than H it is O–O at 2.82 Å.", "No moments survive from a start with parallel spins.", "The band gap is indirect, from the zone-boundary point k = (−0.5, 0.5, 0.5) to the zone-boundary point k = (0.5, −0.5, 0). At their nearest, the two edges' k-points lie 0.25 Å⁻¹ apart. The least direct gap lies at the zone-boundary point k = (−0.5, 0.5, 0.5). Here k is in the reciprocal axes of the conventional cell."]}, "run_times": {"relaxation_and_ground_state": ["The learned potential PET-MAD, first guess at the structure, which DFT may not use (64 atoms): 31 s on 4 vCPUs (Intel Xeon).", "r²SCAN+rVV10 single point, 3 runs (64 atoms): from 16 s (12 k-points) to 24 s (16 k-points, spin-polarised) on 16 vCPUs (Intel Xeon), summing to 62 s.", "r²SCAN+rVV10 relaxation, 5 runs (64 atoms): from 19 s (16 k-points, 2 steps) to 64 s (16 k-points, 14 steps) on 16 vCPUs, summing to 2.7 min.", "r²SCAN+rVV10 single point with band energies, 2 runs (64 atoms, 16 k-points): 30 s (bands at 29 k-points) and 45 s (bands at 81 k-points) on 16 vCPUs (Intel Xeon).", "r²SCAN+rVV10+SOC single point with band energies (64 atoms, 12 k-points, bands at 12 k-points): 57 s on 16 vCPUs (Intel Xeon).", "Together these used 97 vCPU-minutes."]}}